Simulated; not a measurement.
{"formula": "Na2Mn2Si2O7", "space_group": "P2_1/c", "property": "effective masses", "method": {"name": "r²SCAN+U without spin–orbit coupling or phonons, as the bare bands' conductivity masses, averaged over each edge's carriers at 300 K", "program": "The DFT code and BoltzTraP2 26.3.1"}, "notes": ["A carrier's mass is the harmonic mean over directions.", "The distance to the next band is the least at one k-point, among the states within 0.1 eV of the edge.", "The moments are held in their order, which a real crystal may have lost at 300 K. Another order, even of nearly the same energy, can halve or double a heavy mass.", "Values are capped at 50 mₑ. A heavier mass is only rough, and the interpolation's noise can make it far too light.", "These masses can depend strongly on the U, and with the same U two codes differed by a quarter in one of our tests. Real carriers in such a crystal may hop as small polarons, which are left out.", "Coordinates of k are in the reciprocal axes of the conventional cell.", "The remaining notes are on the crystal's structure and ground state.", "In our tests on oxides of divalent Mn or Ni, the gap in r²SCAN with a U was mostly too narrow, by up to 1.8 eV.", "r²SCAN+U can choose the wrong magnetic order, or give one to a crystal that really has none."], "caution": "Some of these results are doubtful; see the notes after them.", "values": {"electron_mass_mₑ": 0.47, "electron_masses_by_direction_mₑ": {"along b": 0.46, "at 20° from the normal to the ab plane": 0.47, "at 17° from [10−1]": 0.48}, "electron_density_of_states_mass_mₑ": 0.47, "effective_density_of_conduction_states_at_300_K_per_cm3": 8e+18, "conduction_bottom_at": "Γ", "distance_to_the_next_conduction_band_of_its_spin_eV": 0.87, "hole_mass_mₑ": "over 50", "hole_masses_by_direction_mₑ": {"at 9° from a": "over 50", "at 9° from the normal to the ab plane": "over 50", "along b": "over 50"}, "hole_density_of_states_mass_mₑ": 18, "effective_density_of_valence_states_at_300_K_per_cm3": 1.8e+21, "valence_top_at": "zone-boundary point k = (0.5, 0.5, −1)", "distance_to_the_next_valence_band_of_its_spin_eV": 0.16}, "structure": {"cell": {"a": 5.719, "b": 13.318, "c": 10.458, "beta": 123.27}, "sites": [["Na", "4e", 0.0532, 0.1645, 0.381], ["Na", "4e", 0.4128, 0.2472, 0.6933], ["Mn", "4e", 0.2189, 0.0802, 0.8822], ["Mn", "4e", 0.4317, 0.0075, 0.2925], ["Si", "4e", 0.1528, 0.6188, 0.4716], ["Si", "4e", 0.2667, 0.6676, 0.9508], ["O", "4e", 0.0204, 0.0598, 0.192], ["O", "4e", 0.042, 0.1648, 0.9762], ["O", "4e", 0.0592, 0.1556, 0.682], ["O", "4e", 0.3406, 0.709, 0.4593], ["O", "4e", 0.3381, 0.6344, 0.1183], ["O", "4e", 0.3932, 0.5392, 0.5917], ["O", "4e", 0.4863, 0.6162, 0.9183]], "relaxed_in": "r²SCAN+U (U = 1.7 eV on Mn)", "starting_structure": "a measured one from the Crystallography Open Database"}, "ground_state": {"method": "r²SCAN+U", "program": "dft", "energy_above_hull_meV_per_atom": 3, "magnetic_order": "antiferromagnetic"}, "notes_on_the_results": {"notes": ["Holes, whose edge lies at the zone-boundary point k = (0.5, 0.5, −1): 140 mₑ at 9° from a, 560 at 9° from the normal to the ab plane and 2700 along b, with a harmonic mean of 320. Their density-of-states mass, with all bands and valleys, is 17.5 mₑ. At the edge's own wavevector, the next band of its spin lies 0.34 eV lower. Among the states within 0.1 eV of the edge, that vertical distance falls to about 0.16 eV."], "on_the_method": {"known_error": "We have no test on magnets or on bands as narrow as its holes', whose masses depend strongly on the functional and the U, and whose real carriers often hop as small polarons."}}, "run_times": {"this_property": ["r²SCAN+U single point with band energies, 7 runs (52 atoms, 60 k-points, spin-polarised): from 87 s (bands at 43 k-points) to 4.7 min (bands at 266 k-points) on 16 vCPUs (AMD EPYC), summing to 24 min.", "BoltzTraP2, band interpolation and Boltzmann transport (52 atoms, 10 bands, 404 irreducible k-points): 4 s on 4 vCPUs (AMD EPYC).", "Together these used 6.4 vCPU-hours."]}}